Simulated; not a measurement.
{"formula": "CuUF6", "space_group": "P-1", "property": "electric field gradients and quadrupole couplings", "method": {"name": "r²SCAN+U (U = 1 eV on uranium)", "program": "dft", "known_error": "In our tests on 74 crystals, none a known magnet or with a U, 83 quadrupole couplings lay typically 10% from the measured ones, but small ones can be far off, and in four salts with nearly degenerate d orbitals Fe's Mössbauer splittings were mostly 1.6 to 3 times too large."}, "notes": ["The gradients are for atoms at rest. Vzz is the tensor's principal value of largest size. A coupling is the size of eQVzz/h, for the isotope's tabulated quadrupole moment Q (Stone, IAEA, INDC(NDS)-0833, 2021). A site's number counts its element's sites in the structure's order.", "Spin–orbit coupling is left out, which can move the gradients at and beside U. In our tests it moved some heavy elements' by next to nothing, and Bi's in Bi₂Se₃ by over half.", "The gradients are those of the magnetic state, whose order, uneven filling of the orbitals or slight distortion can give a site a gradient or an asymmetry that the structure's symmetry forbids. Where it makes a site's atoms differ, the largest is given. An NQR line leaves out the hyperfine field of that order, which would split it.", "The remaining notes are on the crystal's structure and ground state.", "The ground state's moments on uranium are the spins alone, without the orbital moments that spin–orbit coupling brings. The real moments on uranium, and their order, may be quite different, or they may vanish.", "r²SCAN+U can choose the wrong magnetic order, or give one to a crystal that really has none."], "caution": "Some of these results are doubtful; see the notes after them.", "values": {"sites": {"Cu": {"Vzz_1e21_V_per_m2": -19.3, "asymmetry": 0.13, "Vzz_axis": "at 89° to its shortest bond (to F)", "isotope": "63Cu", "quadrupole_coupling_size_MHz": 103, "highest_NQR_line_MHz": 51.4}, "U": {"Vzz_1e21_V_per_m2": null}, "F1": {"Vzz_1e21_V_per_m2": 8.26, "asymmetry": 0.22}, "F2": {"Vzz_1e21_V_per_m2": 4.12, "asymmetry": 0.26}, "F3": {"Vzz_1e21_V_per_m2": 8.52, "asymmetry": 0.16}}}, "structure": {"cell": {"a": 5.252, "b": 5.17, "c": 6.081, "alpha": 92.67, "beta": 118.33, "gamma": 117.42}, "sites": [["Cu", "1a", 0, 0, 0], ["U", "1g", 0, 0.5, 0.5], ["F", "2i", 0.1311, 0.3686, 0.2359], ["F", "2i", 0.1478, 0.2483, 0.7404], ["F", "2i", 0.5397, 0.9084, 0.7653]], "relaxed_in": "r²SCAN+U (U = 1 eV on uranium)", "starting_structure": "a calculated one, made by putting other elements into a structure from the Materials Project or the Crystallography Open Database and relaxing it with the learned potential PET-OMat"}, "ground_state": {"method": "r²SCAN+U", "program": "dft", "energy_above_hull_meV_per_atom": 61, "magnetic_order": "ferrimagnetic"}, "notes_on_the_results": {"notes": ["In 10²¹ V/m², Vzz comes out as −10.4 (asymmetry 0.89) at U. That isn't given as a value, since the f shell may be partly filled, and this calculation can't be relied on for which of its orbitals are filled.", "By Löwdin's projections, Cu's d orbitals hold 9.25 electrons, and dxy + dx²−y² − (dxz + dyz)/2 − dz² is −0.66, with z along the axis of Vzz. These counts move charge from anions to cations, so they compare only between sites with like neighbours, and to about 0.03 electron. A positive imbalance makes Vzz more positive, but uneven p orbitals, which aren't counted, often outweigh it.", "Where the asymmetry is near 1, Vzz's sign and axis say little.", "The remaining notes are on the crystal's structure and ground state.", "The crystal's relaxation moved far from the starting structure.", "The electrons with a U may settle in several states, and this is the lowest that a search found in this cell.", "The crystal has moments on Cu, which has no U, and in our tests on such compounds so narrow a gap in r²SCAN+U was typically a seventh of HSE06's."]}, "run_times": {"this_property": ["r²SCAN+U single point with electric field gradients (8 atoms, 336 k-points, spin-polarised): 68 s on 16 vCPUs (Intel Xeon).", "r²SCAN+U single point (8 atoms, 336 k-points, spin-polarised): 63 s on 16 vCPUs (Intel Xeon).", "Together these used 35 vCPU-minutes."]}}